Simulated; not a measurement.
{"film": "amorphous LaAlO₃", "guest": "Ti", "charge": "+4", "method": "Plane-wave PAW DFT in our DFT code, at Γ, in fixed periodic cells with one added atom of the guest. Many starts were proposed by a learned potential, and r²SCAN found every structure here, with a cutoff of 330 eV, coarse grids and a held total spin. Energies are single points at those structures, with a free spin and the program's search for lower electronic states, in r²SCAN, r²SCAN+rVV10 and PBEsol at 570 eV, and in HSE06 and DD-PBE0 at 510 eV. (The cutoffs are smooth, and the program's warnings quote their upper ends, 10% higher.) Another method may prefer another site, spin or path than r²SCAN's. DD-PBE0 is PBE0 with 1/ε∞ of exact exchange, here 0.29. A full shell with a wide gap was tested for a magnetic state only in r²SCAN. There is no spin–orbit coupling, and no thermal or zero-point term. A cell's highest filled and lowest empty Kohn–Sham levels are given where they lie at the guest, shifted for its images, which can put them outside the gap.", "cells": "The film is modelled by 6 periodic cells, with no surface, which were chosen from 8 for a low energy and a wide gap. First the learned potential PET-MAD-S 1.6 quenched them from the melt at a median rate of about 60 K/ps, with springs to keep hot anions from pairing. r²SCAN, in an earlier build of our DFT code, then aged each by keeping whichever of over 100 local disturbances lowered it, and r²SCAN+rVV10 relaxed it to zero stress. This record uses 2 of them.", "check_against_measurements": "This film and charge haven't been checked. In the method's main check, which it missed, singly charged ions' barriers in SiO₂ and As₂Se₃ were about a quarter too low. Six looser comparisons were from 56% too low to 31% too high, and four disputed or doubtful measurements were missed by factors of 2 to 9.", "known_errors": "Cells' barriers scatter by a median 21% of their mean. A missed chain leaves a barrier too high, and a missed site too low. Searched twice as hard from another seed, 11 barriers under 2.8 eV moved by a mean of 7% (37% at worst). Higher ones are usually too high: 11 moved by a mean of 12% (39% at worst), mostly downwards. The RPA, at r²SCAN's structures, differed from 113 full shells' barriers by a mean of 4%, and VASP's r²SCAN from 14 barriers by 1%. In cells four times as large, 9 barriers at charge +1 moved by a mean of 1.4%, and 3 other saddles weren't found again. Real films have rarer and deeper traps, and other defects, than a few small cells do.", "film_alone": {"atoms_in_a_cell": {"Al": 21, "La": 21, "O": 63}, "density_g_per_cm3": 4.99, "r²SCAN_permittivity_at_Γ_as_a_median_of_three_cells": {"static": 16.14, "optical": 3.48}, "gap_at_Γ_eV": {"r²SCAN": 4.15, "r²SCAN+rVV10": 4.06, "PBEsol": 3.61, "HSE06": 5.2, "DD-PBE0": 6.3}}, "definitions": "A cell's barrier is the highest top on the lowest chain of hops found that takes the guest from its lowest site to a site at least 10 Å away, and counts from the lowest site. The search, in r²SCAN, pulled the guest from the low sites in many directions, ran elastic bands between some of them, converged the saddles that mattered, and relaxed to both sides of each. The other methods were run only at the first site and r²SCAN's one or two highest tops, so they can miss their own highest. It's that atom's own barrier, with no field and no other defect. The charge is the whole cell's, and the barrier has no correction for its images. The film's strain energy is that of its atoms as they stand, with the guest taken away, over the untouched film. Its lasting change compares the last site with the first, each emptied and relaxed. Two of the film's atoms count as bonded up to 0.33 Å over their covalent radii's sum, unless both are Si, Ge, B or P and they share two or more N, O or C neighbours. A bond is listed as broken or made only if their distance also changes by over 0.5 Å, and a metal's contacts with metals, Si or Ge aren't listed.", "this_charge's_mean_energy_over_the_stablest_at_mid-gap_eV": {"r²SCAN": 0.0, "HSE06": 0.0}, "mean_barrier_eV": {"r²SCAN": 4.15, "r²SCAN+rVV10": 4.14, "PBEsol": 3.75, "HSE06": 4.18, "DD-PBE0": 4.24}, "methods_spread_percent_of_r²SCAN's": 12, "methods_agree_on_the_cells'_order": true, "rates": {"about": "log₁₀ of the rate a second of such a move, from each method's mean barrier, with an assumed prefactor of 10¹³ a second, no field, and the film and the charge unchanged. An error of 0.2 eV is 1.5 powers of ten at 400 °C.", "100 °C": {"r²SCAN": -43.1, "r²SCAN+rVV10": -42.9, "PBEsol": -37.6, "HSE06": -43.5, "DD-PBE0": -44.3, "r²SCAN's_slowest_and_fastest_cells": [-53.8, -32.4]}, "400 °C": {"r²SCAN": -18.1, "r²SCAN+rVV10": -18.0, "PBEsol": -15.1, "HSE06": -18.3, "DD-PBE0": -18.7, "r²SCAN's_slowest_and_fastest_cells": [-24.0, -12.2]}}, "by_cell": {"cell 1": {"search": "6 paths that a learned potential proposed, 178 pulls and 6 bands met 163 sites and 37 converged saddles, in 11,050 force calls, of which the last 4,873 gained little or nothing.", "barrier_eV": {"r²SCAN": 3.36, "r²SCAN+rVV10": 3.37, "PBEsol": 3.02, "HSE06": 3.31, "DD-PBE0": 3.36, "RPA on r²SCAN's orbitals, at Γ only, with a screening cutoff of 400 eV": 3.54}, "r²SCAN": {"lowest_site": {"film's_bonds_changed": {"broken": {"Al–O": 2, "La–O": 11}, "made": {"La–O": 12}}, "neighbours_Å": "O 1.84, O 1.88, O 1.94, O 1.94, O 2.01", "guest's_Bader_charge_e": 2.3, "cell's_moment_μB": 0, "lowest_empty_level": {"over_the_film's_valence_edge_eV": 2.39, "share_on_the_guest": 0.68}, "film's_strain_energy_eV": 9.31, "atoms_within_3.6_Å_of_the_guest_xyz": "O -1.83 -0.15 0.04; O 0.78 -0.74 1.54; O 0.28 -1.58 -1.08; O 0.01 1.73 0.87; O 0.09 0.94 -1.78; La -1.46 2.82 -0.61; La -1.70 -0.66 -2.69; Al -0.54 -3.13 -0.77; Al 2.43 -1.32 1.94; La -1.31 -1.65 2.67; Al 1.41 1.87 -2.55; Al -3.37 0.21 0.91; O -1.42 -3.22 0.78"}, "highest_top": {"distance_from_the_lowest_site_Å": 4.8, "film's_bonds_changed_since_then": {"broken": {"La–O": 13}, "made": {"Al–O": 2, "La–O": 11}}, "neighbours_Å": "O 1.78, O 1.80, O 1.89, O 1.95, O 2.42", "guest's_Bader_charge_e": 2.22, "cell's_moment_μB": 0, "lowest_empty_level": {"over_the_film's_valence_edge_eV": 2.89, "share_on_the_guest": 0.6}, "film's_strain_energy_eV": 14.11, "atoms_within_3.6_Å_of_the_guest_xyz": "O -1.33 -1.17 -0.09; O 1.64 -0.72 0.20; O -0.36 1.48 -1.13; O -0.36 0.97 1.66; O 0.38 -0.81 -2.25; La -1.90 -0.08 -2.49; La 1.48 2.86 -0.11; Al -2.00 1.05 2.33; La 0.81 -2.90 -1.28; O 2.27 1.54 1.99; Al -3.14 -1.24 0.66; O -2.60 -0.58 2.26; La 1.43 -0.16 3.21; Al -1.37 2.97 -1.31"}, "hops": [{"top_eV": 1.81, "neighbours_at_the_top_Å": "O 1.73, O 1.83, O 1.85, O 2.05, O 2.67", "next_site_eV": 0.78, "neighbours_there_Å": "O 1.77, O 1.85, O 1.88, O 1.94, O 2.23, O 2.79", "guest_moves_Å": 3.1, "film's_largest_move_Å": 2.7, "lesser_sites_passed": 6}, {"top_eV": 2.72, "neighbours_at_the_top_Å": "O 1.76, O 1.85, O 1.88, O 1.92, O 2.44", "next_site_eV": 0.77, "neighbours_there_Å": "O 1.77, O 1.77, O 1.87, O 1.88", "guest_moves_Å": 2.9, "film's_largest_move_Å": 1.8, "lesser_sites_passed": 5}, {"top_eV": 2.45, "neighbours_at_the_top_Å": "O 1.79, O 1.82, O 1.87, O 1.90, O 2.58", "next_site_eV": 0.87, "neighbours_there_Å": "O 1.78, O 1.94, O 1.97, O 2.00, O 2.03, O 2.67", "guest_moves_Å": 2.4, "film's_largest_move_Å": 1.5, "lesser_sites_passed": 5}, {"top_eV": 3.36, "neighbours_at_the_top_Å": "O 1.78, O 1.80, O 1.89, O 1.95, O 2.42", "next_site_eV": 1.42, "neighbours_there_Å": "O 1.83, O 1.86, O 1.86, O 1.92, O 2.20", "guest_moves_Å": 3.8, "film's_largest_move_Å": 3.1, "lesser_sites_passed": 7}, {"top_eV": 3.01, "neighbours_at_the_top_Å": "O 1.76, O 1.80, O 1.93, O 2.06, O 2.36", "next_site_eV": 0.31, "neighbours_there_Å": "O 1.80, O 1.86, O 1.87, O 1.98, O 2.23, O 2.51", "guest_moves_Å": 2.6, "film's_largest_move_Å": 2.1, "lesser_sites_passed": 1}, {"top_eV": 3.17, "top_is": "the highest point of a pull or a band, as no saddle converged", "neighbours_at_the_top_Å": "O 1.73, O 1.84, O 1.85, O 2.16, O 2.32", "next_site_eV": 1.72, "neighbours_there_Å": "O 1.73, O 1.90, O 1.93, O 1.99, O 2.04", "guest_moves_Å": 2.8, "film's_largest_move_Å": 2.1, "lesser_sites_passed": 1}], "film's_bonds_changed_at_the_end": {"broken": {"La–O": 6}, "made": {"Al–O": 2, "La–O": 7}}, "lasting_change_in_the_film_eV": 0.87}}, "cell 2": {"search": "4 paths that a learned potential proposed, 218 pulls and 6 bands met 160 sites and 23 converged saddles, in 12,301 force calls, of which the last 4,884 gained little or nothing.", "barrier_eV": {"r²SCAN": 4.94, "r²SCAN+rVV10": 4.91, "PBEsol": 4.48, "HSE06": 5.05, "DD-PBE0": 5.12}, "r²SCAN": {"lowest_site": {"film's_bonds_changed": {"broken": {"Al–O": 1, "La–O": 17}, "made": {"Al–O": 1, "La–O": 12}}, "neighbours_Å": "O 1.78, O 1.89, O 1.89, O 1.92, O 2.10", "guest's_Bader_charge_e": 2.27, "cell's_moment_μB": 0, "lowest_empty_level": {"over_the_film's_valence_edge_eV": 3.12, "share_on_the_guest": 0.7}, "film's_strain_energy_eV": 10.53, "atoms_within_3.6_Å_of_the_guest_xyz": "O -0.63 -1.66 0.16; O 1.86 0.09 -0.30; O -0.22 0.62 -1.77; O 0.22 1.13 1.54; O -1.97 0.66 0.28; Al -1.50 1.17 1.91; O 1.74 -1.57 1.94; Al 2.85 -0.85 0.79; Al -0.08 -0.49 -3.15; O 0.38 -2.12 -2.69; La -3.08 -1.44 0.57; La 2.36 1.48 -2.13; La -2.43 1.84 -1.76"}, "highest_top": {"distance_from_the_lowest_site_Å": 3.4, "film's_bonds_changed_since_then": {"broken": {"La–O": 16}, "made": {"Al–O": 2, "La–O": 16}}, "neighbours_Å": "O 1.75, O 1.82, O 1.96, O 2.06, O 2.55, O 2.77", "guest's_Bader_charge_e": 2.22, "cell's_moment_μB": 0, "lowest_empty_level": {"over_the_film's_valence_edge_eV": 2.08, "share_on_the_guest": 0.73}, "film's_strain_energy_eV": 11.07, "atoms_within_3.6_Å_of_the_guest_xyz": "O 1.26 0.84 0.87; O -1.54 -0.26 0.93; O 0.94 0.31 -1.69; O -0.88 -1.47 -1.14; O -1.07 2.11 -0.93; Al 2.47 0.54 -0.64; Al 0.14 -1.00 -2.55; O 2.46 -1.27 -0.04; Al -1.91 -2.05 0.33; O 0.64 -1.87 2.09; La 0.11 3.17 0.95; La -3.16 0.80 -0.73; La -1.04 -0.87 3.30"}, "hops": [{"top_eV": 2.94, "neighbours_at_the_top_Å": "O 1.82, O 1.86, O 1.95, O 1.98, O 2.03, O 2.60", "next_site_eV": 0.7, "neighbours_there_Å": "O 1.78, O 1.84, O 1.93, O 1.98, O 2.09", "guest_moves_Å": 0.1, "film's_largest_move_Å": 3.7, "lesser_sites_passed": 2}, {"top_eV": 2.92, "neighbours_at_the_top_Å": "O 1.80, O 1.89, O 1.91, O 2.01, O 2.13, O 2.51", "next_site_eV": 1.76, "neighbours_there_Å": "O 1.78, O 1.84, O 1.90, O 1.93, O 2.16", "guest_moves_Å": 2.1, "film's_largest_move_Å": 1.0, "lesser_sites_passed": 2}, {"top_eV": 4.94, "neighbours_at_the_top_Å": "O 1.75, O 1.82, O 1.96, O 2.06, O 2.55, O 2.77", "next_site_eV": 3.12, "neighbours_there_Å": "O 1.84, O 1.85, O 1.87, O 1.97, O 2.06, O 2.73", "guest_moves_Å": 3.4, "film's_largest_move_Å": 1.7, "lesser_sites_passed": 5}, {"top_eV": 4.56, "neighbours_at_the_top_Å": "O 1.78, O 1.82, O 1.86, O 2.04", "next_site_eV": 3.19, "neighbours_there_Å": "O 1.77, O 1.89, O 1.90, O 1.94, O 2.20, O 2.69", "guest_moves_Å": 2.5, "film's_largest_move_Å": 2.0, "lesser_sites_passed": 3}, {"top_eV": 3.96, "neighbours_at_the_top_Å": "O 1.78, O 1.79, O 1.85, O 1.92", "next_site_eV": 3.12, "neighbours_there_Å": "O 1.86, O 1.86, O 1.91, O 1.92, O 2.03, O 2.77", "guest_moves_Å": 1.2, "film's_largest_move_Å": 1.3, "lesser_sites_passed": 1}, {"top_eV": 4.81, "neighbours_at_the_top_Å": "O 1.71, O 1.85, O 2.06, O 2.12, O 2.38, O 2.39", "next_site_eV": 3.34, "neighbours_there_Å": "O 1.70, O 1.87, O 2.00, O 2.03, O 2.09", "guest_moves_Å": 3.9, "film's_largest_move_Å": 1.9, "lesser_sites_passed": 5}], "film's_bonds_changed_at_the_end": {"broken": {"Al–O": 2, "La–O": 13}, "made": {"Al–O": 2, "La–O": 18}}, "lasting_change_in_the_film_eV": -0.19}}}, "doubts": ["Some of these results are doubtful; see the notes after them."], "notes_on_the_results": {"doubts": ["In cell 1 the guest leaves the film damaged, so a lower way probably exists, which may be a collective one."]}, "run_times": ["further relaxations at one charge, in r²SCAN at the searches' cutoff, in our DFT code, 2 runs (106 atoms): 89 to 106 s each on one H100.", "a stretch of the search for hops, in r²SCAN at the searches' cutoff, in our DFT code, 4 runs (106 atoms): 356 to 898 s each on one H100.", "searches for saddles and their ends with a learned potential, and not DFT, 4 runs (106 atoms): 695 to 879 s each on one shared H100.", "saddles from proposed paths, in r²SCAN at the searches' cutoff, in our DFT code, 2 runs (106 atoms): 132 to 198 s each on one H100.", "single points in r²SCAN, with the search for lower states, in our DFT code, 8 runs (105 to 106 atoms): 136 to 593 s each on 8 vCPUs (AMD EPYC 9755).", "single points in r²SCAN, then r²SCAN+rVV10, then PBEsol, with the search for lower states, in our DFT code, 6 runs (106 atoms): 146 to 188 s each on 8 vCPUs (AMD EPYC 9755).", "single points in HSE06, then DD-PBE0, with the search for lower states, in our DFT code, 6 runs (106 atoms): 16 to 23 s each on one H100.", "relaxations of the film with the guest taken out, in r²SCAN at the searches' cutoff, in our DFT code, 2 runs (105 atoms): 494 to 943 s each on 4 vCPUs (AMD EPYC 9755).", "single point with r²SCAN, then the RPA, in our DFT code, 3 runs (106 atoms): 44 to 48 s each on one H100."]}